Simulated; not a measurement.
{"material": "amorphous Si₅₃B₃₄H₁₃ at 2.191 g/cm³", "nominal_atomic_percent": {"B": 34.0, "H": 13.0, "Si": 53.0}, "how_its_cells_were_made": "Learned potentials (NEPs) cooled 6 melts of about 110 atoms (starting temperature 2200 to 2500 K) at 5.3 to 20 K/ps, at the stated density. Of several coolings of each, the amorphous one of lowest energy was annealed by the learned potential PET-MAD. The amorphous ones were 6 from NEP89. VASP, in r²SCAN+rVV10 without spin, then relaxed each glass's atoms at 0 K. Springs hindered gas molecules from forming while it was hot. The density is an input. So fast a quench leaves far more dangling bonds than a real film has, and the composition may really crystallise or unmix.", "cell": "Number 4 of 6. One cell's values scatter about the glass's.", "atoms_in_the_cell": {"B": 36, "H": 14, "Si": 57}, "structure": {"method": "A learned potential's quench, last relaxed in r²SCAN+rVV10 by our DFT code.", "cubic_cell_side_angstrom": 11.495, "positions_angstrom": {"B": [[8.38, 4.0, 1.61], [7.44, 4.97, 0.42], [3.94, 9.8, 8.2], [8.78, 5.15, 2.95], [11.45, 2.51, 1.95], [4.01, 10.96, 5.18], [3.68, 8.64, 9.47], [5.23, 10.69, 10.7], [3.19, 11.36, 8.7], [6.36, 6.65, 2.49], [7.26, 5.68, 3.67], [5.94, 5.53, 1.14], [2.68, 9.33, 10.7], [6.61, 3.89, 1.53], [0.78, 1.1, 2.66], [8.98, 9.61, 9.91], [2.46, 1.15, 2.17], [5.02, 0.36, 4.24], [2.41, 8.0, 5.6], [2.34, 9.73, 9.03], [7.3, 6.65, 0.96], [7.43, 4.02, 3.09], [2.37, 11.03, 10.25], [4.96, 11.07, 8.97], [2.03, 1.59, 3.75], [4.44, 9.11, 10.97], [5.95, 4.93, 2.81], [0.43, 2.43, 3.7], [8.14, 6.77, 2.52], [3.62, 10.61, 11.42], [1.06, 3.39, 1.01], [10.44, 9.85, 9.24], [1.27, 1.7, 1.04], [8.78, 5.69, 1.27], [5.26, 9.4, 9.41], [3.95, 0.38, 10.21]], "H": [[7.48, 4.77, 10.74], [8.75, 8.77, 10.75], [8.04, 10.34, 9.7], [7.45, 3.08, 3.84], [7.91, 7.29, 9.49], [4.95, 5.65, 0.49], [1.58, 2.97, 4.02], [4.81, 8.31, 0.28], [3.59, 7.37, 9.41], [9.88, 5.91, 0.65], [8.53, 1.45, 9.95], [6.23, 8.8, 9.08], [1.9, 8.66, 11.32], [7.27, 7.56, 0.2]], "Si": [[11.13, 6.69, 9.13], [1.48, 9.32, 2.54], [10.78, 1.95, 5.26], [0.54, 5.1, 7.61], [5.69, 8.31, 5.64], [3.18, 10.83, 1.81], [0.01, 6.61, 11.44], [2.81, 7.68, 3.63], [3.83, 6.0, 8.44], [0.61, 8.67, 6.11], [9.41, 8.3, 2.87], [7.59, 9.54, 6.16], [5.21, 8.12, 3.32], [4.46, 2.36, 10.6], [6.45, 11.48, 0.69], [2.34, 0.59, 5.43], [1.83, 5.08, 0.32], [5.59, 2.2, 1.12], [5.88, 1.3, 5.8], [2.56, 5.5, 2.56], [4.25, 4.23, 3.53], [10.57, 4.12, 6.13], [8.75, 7.43, 6.39], [4.72, 2.97, 6.97], [8.15, 4.12, 8.84], [8.33, 3.73, 6.58], [1.56, 3.2, 8.49], [9.57, 2.49, 1.07], [8.83, 0.19, 0.9], [8.45, 1.53, 5.6], [7.33, 11.14, 4.39], [7.39, 5.7, 5.66], [5.4, 10.44, 2.66], [3.86, 4.79, 5.74], [4.17, 1.91, 3.06], [11.14, 8.6, 1.21], [3.75, 9.34, 6.28], [6.07, 2.92, 8.9], [8.39, 11.44, 7.35], [5.39, 6.25, 6.69], [6.34, 0.7, 8.07], [9.14, 10.62, 2.94], [10.59, 10.45, 11.26], [10.49, 7.55, 4.84], [2.3, 6.26, 6.65], [8.83, 6.51, 8.63], [10.63, 11.45, 8.0], [11.38, 1.8, 9.25], [0.24, 11.18, 5.88], [3.09, 4.24, 9.99], [2.91, 1.5, 7.48], [0.81, 0.54, 10.97], [0.51, 8.88, 8.5], [0.56, 4.33, 2.86], [9.44, 2.63, 10.18], [11.44, 10.92, 3.47], [10.41, 5.31, 4.11]]}}, "density": {"method": "It's an input.", "g_per_cm3": 2.19}, "pressure": {"method": "The static pressure at that density, in r²SCAN+rVV10 by our DFT code.", "known_error": "It was within 1.5 GPa of VASP's in 19 films. It depends on the quench, and isn't a prediction of a deposited film's stress.", "gpa": 0.1}, "thermal_conductivity": {"method": "Calculated by the harmonic theory of Allen and Feldman, in r²SCAN+rVV10 without spin, by our plane-wave PAW DFT code. That relaxed the cell's atoms again at its volume, to 0.003 eV/Å, and found its force constants by perturbation theory, at 500 eV and the k-point (¼, ¼, ¼). They were interpolated to 4×4×4 wavevectors. The long-ranged forces of the Born charges are left out in this cell, where the filled and empty levels at that k-point, which may be a defect's, lie within 0.5 eV, and the levels there are smeared by 0.05 eV. A mode's diffusivity sums its couplings to the others by the heat flux, and we gave that sum's delta function a Gaussian's standard deviation of 1.4 meV, which is four spacings of the lower half of the modes. The modes have Bose–Einstein statistics, and the structure is frozen at every temperature. Anharmonicity, the long free paths of sound waves, any electrons' heat and a film's interfaces are left out.", "known_error": "It failed its check, and can read far too low. For 17 films of silicon nitride, silicon and carbon at room temperature, it gave a median 0.7 of the measured value, and 0.4 to 1.0 for eight in ten. It told them apart no better than one constant does. Hydrogenated silicon came out at a third of the measured value, and a bulk diamond-like carbon at under a tenth. Three carbon films read 0.8 to 1.5 at room temperature, and 0.4 to 0.9 at 100 K.", "cautions": ["Some of these results are doubtful; see the notes after them."], "at_300_k_w_per_m_k": 0.664, "along_x_y_and_z_at_300_k_w_per_m_k": [0.646, 0.697, 0.649], "by_temperature_w_per_m_k": {"100 K": 0.389, "150 K": 0.517, "200 K": 0.591, "250 K": 0.636, "300 K": 0.664, "400 K": 0.695, "500 K": 0.712, "600 K": 0.721}, "notes_on_the_results": {"cautions": ["In this cell, halving or doubling the Gaussian changes the value at 100 K by 17%."]}}, "run_times": ["r²SCAN+rVV10 relaxation, perturbation theory and Allen–Feldman sums in our DFT code (107 atoms): 517 s on 16 vCPUs (AMD EPYC)."]}